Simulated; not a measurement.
{"formula": "YbSiTe3", "space_group": "R-3", "property": "relaxed structure and formation energy", "method": {"name": "r²SCAN+rVV10", "program": "our DFT code", "known_error": "On layered crystals in our tests, it missed measured formation enthalpies by 0.08 eV per atom and volumes by 1.9% on average. Its competing phases and elements may have used any of our builds. Put on one zero, their energies agreed within 0.13 meV per atom in nine of ten, but about one magnetic run in fifty ended in another state."}, "notes": ["The values with spin–orbit coupling rest on a further run, with no atom moved and the spins started along c. All the others leave it out. In our tests on six compounds, our DFT code and VASP differed by 0.01 eV per atom on average in the coupling's effect on the formation energy.", "The hull is built from a list of measured and predicted phases of these elements, in the same method. Most of those were relaxed by a learned potential and then loosely by DFT, which in a few left the potential's cell as it was.", "The states at the Fermi level are averaged over about 0.1 eV.", "The formation energy is relative to fcc Yb, diamond Si and trigonal Te.", "Our list of phases has no other structure of this formula, so none was compared.", "r²SCAN binds trivalent Yb too weakly, by about 0.6 eV for each Yb atom beyond its usual error, and divalent YbCl₂ by 0.4, in our tests against measurement. It also puts Yb's filled 4f levels too high, which narrows the gap of a compound of divalent Yb or closes it.", "r²SCAN+rVV10 can give a metal moments that are too large, or that the real one lacks, and can choose the wrong order."], "caution": "Some of these results are doubtful; see the notes after them.", "values": {"formation_energy_eV_per_atom": -0.766, "energy_above_hull_meV_per_atom": 55, "cohesive_energy_eV_per_atom": 3.68, "band_gap_eV": 0.0, "states_at_fermi_level_per_eV_per_atom": 0.68, "unenhanced_sommerfeld_coefficient_mJ_per_K2_per_mol_of_atoms": 1.61, "density_g_per_cm3": 6.05, "volume_Å3_per_atom": 32.06, "magnetic_order": "antiferromagnetic", "kind_of_order_is_decided_in_this_method": true, "net_moment_μB_per_formula_unit": 0.0, "formation_energy_with_spin_orbit_eV_per_atom": -0.777, "band_gap_with_spin_orbit_eV": 0.0, "states_at_fermi_level_with_spin_orbit_per_eV_per_atom": 0.92, "dimensions_of_bonding": 2, "is_polar": false, "nearest_neighbours_Å": {"Si–Si": 2.3, "Si–Te": 2.52, "Yb–Te": 3.08}, "neighbours": {"Yb": "6 Te at 3.08 Å [YbTe₆ octahedron, angles 86 to 94°]", "Si": "1 Si at 2.30 Å and 3 Te at 2.52 Å [SiTe₃, with angles of 112°]", "Te": "1 Si at 2.52 Å and 2 Yb at 3.08 Å"}, "lowest_mixture_of_other_formulas": [{"formula": "Yb5Te6", "space_group": "C2/m", "share_of_atoms": 0.44, "formation_energy_eV_per_atom": -1.755, "structure_is_from": "our own calculations"}, {"formula": "SiTe2", "space_group": "P2_1/c", "share_of_atoms": 0.36, "formation_energy_eV_per_atom": -0.082, "structure_is_by_analogy": true}, {"formula": "Si2Te3", "space_group": "P1", "share_of_atoms": 0.2, "formation_energy_eV_per_atom": -0.097, "structure_is_from": "our own calculations"}], "energy_above_that_mixture_meV_per_atom": 55}, "structure": {"cell": {"a": 7.285, "c": 20.925}, "sites": [["Yb", "6c", 0, 0, 0.1668], ["Si", "6c", 0, 0, 0.4449], ["Te", "18f", -0.0018, 0.3339, 0.7432]], "relaxed_in": "r²SCAN+rVV10", "before_relaxation": {"source": "a guess, made by putting other elements into another crystal's structure, and relaxing or resizing it with learned potentials", "space_group": "R-3", "cell": {"a": 7.242, "c": 22.081}, "sites": [["Yb", "6c", 0, 0, 0.1694], ["Si", "6c", 0, 0, 0.4473], ["Te", "18f", 0.0018, 0.3419, 0.746]]}}, "notes_on_the_results": {"notes": ["DFT reaches this structure both by itself and after a learned potential has taken the relaxation's first steps. No distortion of lower symmetry was looked for, except any that an order of spins or orbitals brings, so the crystal may be unstable against one.", "Through its 6 Te, Yb shares edges with 3 Yb, and corners with 6 Si. Through its 3 Te, Si shares corners with 6 Yb.", "The strongest bonds, judged by their lengths, form layers, and the shortest contact between those is Te–Te at 4.02 Å.", "The relaxed crystal is itself among the listed phases, one built by analogy with a form of SbSiTe₃.", "Spin–orbit coupling's change in the states at the Fermi level is so large that it may come from a sharp peak in the density of states, and is then unreliable.", "With an open 4f shell on Yb, the crystal may really have a gap: in our tests r²SCAN left none in NaYbS₂, to which HSE06 gave 2.2 eV."]}, "run_times": {"relaxation_and_ground_state": ["The learned potential PET-MAD, first guess at the structure, which DFT may not use (10 atoms): 11 s on 4 vCPUs (AMD EPYC).", "Our DFT code, r²SCAN+rVV10 single point, 3 runs (10 atoms): from 12 s (100 k-points, light settings) to 20 s (3×3×3 k-mesh, spin-polarised) on 4 vCPUs (Intel Xeon), summing to 47 s.", "Our DFT code, r²SCAN+rVV10 single point, 16 runs (spin-polarised): from 7 s (10 atoms, 50 k-points, light settings) to 2.8 min (10 atoms, 294 k-points) on 16 vCPUs, summing to 11 min.", "Our DFT code, r²SCAN+rVV10 relaxation, 2 runs (10 atoms, spin-polarised): 6.0 min (5×5×5 k-mesh, 9 steps) and 9.9 min (320 k-points, 7 steps) on 16 vCPUs (Intel Xeon).", "Our DFT code, r²SCAN+rVV10 relaxation, 4 runs (20 atoms, spin-polarised): from 23 min (75 k-points, 6 steps) to 39 min (144 k-points, 3 steps) on 32 vCPUs (Intel Xeon), summing to 2.1 h.", "Our DFT code, r²SCAN+rVV10 single point (10 atoms, 25 k-points, spin-polarised): 3.2 min on 4 vCPUs (Intel Xeon).", "Our DFT code, r²SCAN+rVV10 single point (10 atoms, 128 k-points, spin-polarised, light settings): 28 s on 16 vCPUs (AMD EPYC).", "Our DFT code, r²SCAN+rVV10 single point, 2 runs (20 atoms, 144 k-points, spin-polarised): 7.5 to 22 min each on 32 vCPUs.", "Our DFT code, r²SCAN+rVV10 relaxation, 11 runs (spin-polarised): from 14 s (10 atoms, 4×4×4 k-mesh, 5 steps) to 5.5 min (20 atoms, 75 k-points, 6 steps) on 16 vCPUs, summing to 29 min.", "Our DFT code, r²SCAN+rVV10 single point with band energies (10 atoms, 294 k-points, bands at 373 k-points, spin-polarised): 63 s on 16 vCPUs (AMD EPYC).", "Our DFT code, r²SCAN+rVV10 single point with density of states (10 atoms, 60 k-points, 480-point k-mesh for the density of states, spin-polarised): 30 s on 16 vCPUs (AMD EPYC).", "Our DFT code, r²SCAN+rVV10+SOC single point with density of states (10 atoms, 60 k-points, 480-point k-mesh for the density of states): 5.7 min on 16 vCPUs (Intel Xeon).", "Together these used 99 vCPU-hours."]}}